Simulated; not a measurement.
{"formula": "Sb2F7", "space_group": "P2_1/m", "property": "phonon spectrum", "method": {"name": "harmonic phonons by finite displacements in r²SCAN+rVV10", "program": "The DFT code for the forces and phonopy 4.13 for the interpolation, with our own scripts for the force constants and sums", "known_error": "In our tests of r²SCAN on insulators without moments, the highest optical frequency at Γ, without any longitudinal shift, was typically 1.3% from the measured one (91 crystals) and the entropy at 298 K 1.2% (62), with nine in ten within about 6 and 4%, but one soft polar mode was 30% too low."}, "notes": ["The force constants are from frozen waves at 8 distinct wavevectors, on a superlattice that is at least 9 Å across.", "The LO–TO splitting is from Born charges and ε∞ found by perturbation theory with r²SCAN.", "The optical frequencies at Γ are without the shift of the longitudinal modes.", "The sums over the modes are given whether or not the crystal survives to each temperature, and leave out anharmonicity and thermal expansion.", "An instability between the calculated wavevectors could be missed, as could a weak one to a uniform strain.", "The Debye temperature is that of a Debye spectrum with the same mean frequency, and can lie far from the usual one, which rests on the sound waves.", "Wavevectors q are in the reciprocal axes of the conventional cell.", "The values leave out spin–orbit coupling.", "The remaining notes are on the crystal's structure and ground state.", "The gap of a halide in r²SCAN+rVV10 is typically 25 to 35% too narrow, by our tests."], "caution": "Some of these results are doubtful; see the notes after them.", "values": {"has_imaginary_modes": false, "highest_frequency_cm-1": 686, "optical_frequencies_at_gamma_cm-1": [30, 35, 37, 42, 45, 52, 53, 56, 61, 66, 68, 71, 72, 78, 78, 82, 90, 90, 90, 90, 92, 93, 97, 99, 101, 104, 105, 110, 119, 134, 137, 142, 149, 156, 158, 162, 162, 170, 172, 172, 178, 180, 185, 190, 197, 198, 199, 205, 205, 218, 222, 229, 231, 234, 238, 243, 251, 252, 262, 265, 266, 269, 272, 276, 280, 281, 283, 284, 288, 291, 292, 295, 295, 310, 315, 322, 325, 326, 335, 380, 405, 446, 451, 461, 474, 497, 504, 538, 540, 541, 543, 547, 554, 559, 571, 580, 583, 618, 626, 628, 629, 631, 649, 662, 666], "highest_longitudinal_frequency_at_gamma_cm-1": 686, "frequencies_at_zone_boundary_cm-1": {"q = (1/2, 0, 1/2)": [18, 41, 45, 47, 48, 54, 58, 60, 61, 67, 69, 73, 75, 79, 80, 82, 83, 84, 88, 90, 90, 92, 97, 101, 102, 106, 108, 110, 112, 113, 117, 124, 139, 140, 141, 148, 154, 158, 159, 162, 164, 165, 167, 168, 170, 178, 180, 182, 183, 183, 188, 193, 217, 221, 225, 230, 230, 240, 242, 251, 257, 263, 269, 271, 272, 278, 280, 284, 284, 287, 288, 292, 295, 298, 300, 304, 310, 310, 312, 319, 330, 334, 386, 398, 417, 431, 448, 459, 487, 507, 544, 550, 557, 559, 581, 581, 594, 596, 604, 610, 623, 623, 625, 632, 638, 640, 647, 664], "q = (0, 1/2, 0)": [19, 19, 30, 30, 41, 41, 47, 47, 51, 51, 61, 61, 66, 66, 71, 71, 79, 79, 83, 83, 87, 87, 96, 96, 97, 97, 104, 104, 108, 108, 114, 114, 135, 135, 141, 141, 154, 154, 166, 166, 176, 176, 190, 190, 194, 194, 199, 199, 200, 200, 209, 209, 220, 220, 233, 233, 240, 240, 252, 252, 262, 262, 268, 268, 269, 269, 277, 277, 283, 283, 288, 288, 295, 295, 304, 304, 311, 311, 329, 329, 339, 339, 424, 424, 446, 446, 472, 472, 500, 500, 540, 540, 544, 544, 550, 550, 561, 561, 581, 581, 626, 626, 630, 630, 654, 654, 662, 662], "q = (0, 0, 1/2)": [20, 22, 25, 29, 32, 43, 45, 46, 50, 56, 59, 61, 62, 64, 74, 76, 76, 80, 82, 84, 87, 89, 90, 92, 98, 99, 100, 105, 107, 112, 113, 116, 136, 139, 148, 151, 155, 160, 164, 168, 171, 171, 172, 177, 186, 187, 190, 197, 200, 200, 200, 201, 223, 230, 231, 231, 232, 243, 247, 251, 253, 259, 267, 268, 268, 272, 278, 280, 281, 285, 286, 289, 290, 292, 296, 302, 312, 312, 322, 326, 326, 336, 380, 405, 446, 449, 478, 485, 507, 514, 540, 541, 541, 543, 547, 551, 558, 570, 592, 607, 618, 626, 628, 630, 631, 648, 660, 686], "q = (1/2, 0, 0)": [21, 37, 42, 46, 51, 57, 60, 61, 62, 67, 71, 72, 73, 74, 81, 82, 82, 83, 87, 91, 93, 95, 98, 99, 100, 101, 106, 112, 112, 116, 116, 117, 133, 140, 144, 149, 158, 159, 160, 161, 161, 166, 170, 170, 174, 176, 176, 180, 182, 185, 190, 193, 217, 221, 226, 229, 229, 240, 244, 252, 259, 264, 265, 269, 271, 277, 280, 285, 285, 288, 288, 292, 296, 299, 300, 304, 310, 312, 312, 317, 330, 334, 386, 398, 415, 430, 444, 464, 487, 504, 544, 550, 556, 559, 574, 582, 593, 598, 605, 617, 623, 623, 625, 632, 638, 640, 645, 664], "q = (0, 1/2, 1/2)": [26, 26, 32, 32, 40, 40, 48, 48, 52, 52, 62, 62, 66, 66, 70, 70, 78, 78, 85, 85, 86, 86, 92, 92, 98, 98, 99, 99, 108, 108, 116, 116, 136, 136, 141, 141, 155, 155, 169, 169, 176, 176, 187, 187, 192, 192, 196, 196, 202, 202, 210, 210, 220, 220, 230, 230, 242, 242, 251, 251, 261, 261, 266, 266, 272, 272, 278, 278, 285, 285, 288, 288, 295, 295, 300, 300, 312, 312, 328, 328, 335, 335, 409, 409, 428, 428, 487, 487, 505, 505, 541, 541, 545, 545, 549, 549, 555, 555, 590, 590, 626, 626, 630, 630, 652, 652, 663, 663], "q = (1/2, 1/2, 1/2)": [39, 39, 44, 44, 54, 54, 54, 54, 64, 64, 73, 73, 79, 79, 81, 81, 85, 85, 92, 92, 94, 94, 101, 101, 106, 106, 107, 107, 110, 110, 118, 118, 130, 130, 142, 142, 158, 158, 165, 165, 167, 167, 171, 171, 178, 178, 185, 185, 191, 191, 200, 200, 210, 210, 227, 227, 238, 238, 254, 254, 258, 258, 270, 270, 277, 277, 281, 281, 283, 283, 287, 287, 295, 295, 302, 302, 307, 307, 326, 326, 328, 328, 387, 387, 416, 416, 454, 454, 502, 502, 551, 551, 553, 553, 581, 581, 596, 596, 602, 602, 625, 625, 633, 633, 636, 636, 656, 656], "q = (1/2, 1/2, 0)": [39, 39, 47, 47, 52, 52, 60, 60, 62, 62, 73, 73, 77, 77, 80, 80, 83, 83, 90, 90, 96, 96, 100, 100, 106, 106, 108, 108, 109, 109, 119, 119, 129, 129, 143, 143, 157, 157, 162, 162, 169, 169, 173, 173, 177, 177, 186, 186, 192, 192, 198, 198, 214, 214, 226, 226, 238, 238, 255, 255, 258, 258, 267, 267, 278, 278, 282, 282, 284, 284, 285, 285, 297, 297, 302, 302, 305, 305, 326, 326, 329, 329, 387, 387, 416, 416, 455, 455, 499, 499, 552, 552, 553, 553, 576, 576, 596, 596, 608, 608, 625, 625, 633, 633, 636, 636, 654, 654]}, "dispersion_cm-1": {"(ζ, 0, 0)": {"ζ = 0": [0, 0, 0, 30, 35, 37, 43, 45, 52, 53, 57, 61, 66, 71, 71, 72, 78, "…", 631, 649, 661, 662, 666], "ζ = 1/4*": [13, 25, 31, 37, 41, 49, 52, 59, 61, 61, 64, 65, 66, 73, 74, "…", 631, 645, 651, 653, 663], "ζ = 1/2": [21, 37, 42, 46, 51, 57, 60, 61, 61, 67, 71, 72, 73, 74, 81, "…", 632, 638, 640, 645, 664]}, "(0, ζ, 0)": {"ζ = 0": [0, 0, 0, 35, 36, 37, 41, 45, 52, 55, 57, 61, 66, 68, 71, 72, 78, "…", 631, 649, 657, 662, 666], "ζ = 1/4*": [9, 16, 25, 30, 40, 40, 43, 46, 52, 56, 56, 59, 60, 67, 75, "…", 631, 650, 659, 659, 665], "ζ = 1/2": [19, 19, 30, 30, 41, 41, 47, 47, 51, 51, 61, 61, 67, 67, 71, 71, 79, 79, 83, 83, 87, 87, 96, 96, 97, 97, 104, 104, 108, 108, "…", 581, 581, 626, 626, 630, 630, 654, 654, 662, 662]}, "(0, 0, ζ)": {"ζ = 0": [0, 0, 0, 30, 35, 37, 43, 45, 52, 53, 57, 61, 66, 71, 72, 78, 78, "…", 629, 631, 649, 662, 686], "ζ = 1/4*": [10, 15, 27, 30, 31, 36, 42, 48, 48, 54, 57, 62, 64, 72, 72, "…", 630, 631, 648, 661, 686], "ζ = 1/2": [20, 22, 25, 29, 32, 43, 45, 46, 50, 56, 59, 61, 62, 64, 74, "…", 630, 631, 648, 660, 686]}}, "density_of_states": {"bin_width_cm-1": 40, "percent_of_modes": [3, 12, 14, 6, 12, 6, 9, 11, 3, 1, 2, 2, 2, 5, 4, 5, 3, 0]}, "mean_frequency_cm-1": 264, "mean_frequency_by_element_cm-1": {"Sb": 173, "F": 290}, "debye_temperature_of_the_mean_frequency_K": 507, "widest_gap_cm-1": 15, "branch_groups": [{"branches": 82, "range_cm-1": [0, 365], "kinetic_energy_percent": {"F": 74, "Sb": 26}}, {"branches": 8, "range_cm-1": [380, 526], "kinetic_energy_percent": {"F": 91}}, {"branches": 18, "range_cm-1": [538, 686], "kinetic_energy_percent": {"F": 88, "Sb": 12}}], "zero_point_energy_meV_per_atom": 49.1, "vibrational_free_energy_meV_per_atom": {"50 K": 48, "100 K": 45, "200 K": 29, "298 K": 4, "600 K": -111, "1000 K": -322}, "vibrational_entropy_J_per_K_mol_atoms": {"50 K": 3.8, "100 K": 9.9, "200 K": 20.4, "298 K": 28.2, "600 K": 44.1, "1000 K": 56.4}, "isochoric_heat_capacity_J_per_K_mol_atoms": {"50 K": 6.0, "100 K": 11.9, "200 K": 18.2, "298 K": 21.1, "600 K": 23.8, "1000 K": 24.5}, "isochoric_specific_heat_at_298_K_J_per_g_K": 0.504, "mean_on_site_force_constant_N_per_m": {"Sb": 422, "F": 131}, "rms_displacement_along_one_axis_at_298_K_Å": null, "rms_displacement_along_one_axis_at_0_K_Å": null, "rms_displacement_by_axis_at_298_K_Å": null}, "structure": {"cell": {"a": 4.664, "b": 10.726, "c": 10.687, "beta": 95.44}, "sites": [["Sb", "2e", 0.0788, 0.25, 0.4776], ["Sb", "2e", 0.6478, 0.25, 0.0795], ["Sb", "4f", 0.3055, 0.5608, 0.2274], ["F", "2e", 0.3424, 0.25, 0.624], ["F", "2e", 0.3667, 0.25, 0.935], ["F", "2e", 0.8087, 0.25, 0.3344], ["F", "2e", 0.8511, 0.25, 0.7868], ["F", "4f", 0.0905, 0.0091, 0.7829], ["F", "4f", 0.1367, 0.6246, 0.4476], ["F", "4f", 0.2434, 0.5803, 0.0414], ["F", "4f", 0.2955, 0.1241, 0.4062], ["F", "4f", 0.367, 0.129, 0.1512]], "relaxed_in": "r²SCAN+rVV10", "starting_structure": "a calculated one from the Materials Project"}, "ground_state": {"method": "r²SCAN+rVV10", "program": "dft", "energy_above_hull_meV_per_atom": 0, "magnetic_order": "none"}, "notes_on_the_results": {"notes": ["No mode is imaginary at the wavevectors that were calculated. Between them the interpolation dips to 5i cm⁻¹ in a few modes, which is probably its own error.", "The zone's boundary is listed only where a wave doubles the cell. The softest mode there has 72% of its kinetic energy on Sb and 28% on F. F moves furthest.", "The displacements are unsettled and may be far off, and the sums at 50 to 200 K are less sure than the rest, since they rest on the longest waves, which the interpolation makes too soft.", "The dispersion's lines are in the reciprocal axes of the conventional cell, and run from Γ up to the wave that doubles the primitive cell. A point with * is interpolated, which is least sure for the lowest branches, and can make a real mode imaginary. At ζ = 0 the longitudinal modes have their shift for that direction. On a superlattice under 10 Å across, a low mode with * can be off by half or more, as one was in our test of HfVGe. Here the interpolation may well make the lowest modes too soft. Only the lowest and the highest modes are listed, and … stands for the rest."]}, "run_times": {"this_property": ["r²SCAN+rVV10 single point, 259 runs: from 14 s (36 atoms, 32 k-points) to 72 s (72 atoms, 16 k-points) on 16 vCPUs, summing to 2.2 h.", "r²SCAN DFPT permittivity and Born charges with their ground state (36 atoms, 20 k-points, further k-points of its own for the field's response): 22 s on 16 vCPUs (AMD EPYC).", "phonopy, phonon spectrum and thermal properties from given force constants (36 atoms): 13 s on 4 vCPUs (AMD EPYC).", "phonopy, phonon density of states from given force constants (36 atoms): 6 s on 4 vCPUs (AMD EPYC).", "phonopy, phonon dispersion from given force constants (36 atoms): 3 s on 4 vCPUs (AMD EPYC).", "Together these used 35 vCPU-hours."]}}